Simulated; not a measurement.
{"formula": "AuIn2Ga2", "space_group": "P4/mbm", "property": "Mössbauer parameters", "of": {"nucleus": "197Au"}, "method": {"name": "r²SCAN", "program": "dft", "known_error": "Those of linear gold(I) were 11 to 38% too small, and those of square-planar gold(III) up to 1.9 mm/s off, most of all where the measured one is near zero."}, "notes": ["Spin–orbit coupling is left out, which can move the gradients at and beside Au and In. In our tests it moved some heavy elements' by next to nothing, and Bi's in Bi₂Se₃ by over half.", "The line was fitted to shifts from −1.47 to +2.45 mm/s, so one outside that range may be further off."], "structure": {"cell": {"a": 6.705, "c": 4.74}, "sites": [["Au", "2a", 0, 0, 0], ["In", "4h", 0.1762, 0.6762, 0.5], ["Ga", "4g", 0.3637, 0.8637, 0]], "relaxed_in": "r²SCAN", "starting_structure": "a calculated one from the Alexandria database"}, "values": {"sites": {"Au": {"isomer_shift_mm_per_s": null, "quadrupole_splitting_mm_per_s": 2.32, "Vzz_1e21_V_per_m2": 21.9, "asymmetry": 0, "Vzz_axis": "along c"}}}, "ground_state": {"method": "r²SCAN", "program": "dft", "energy_above_hull_meV_per_atom": 153, "magnetic_order": "none"}, "notes_on_the_results": {"notes": ["The parameters are for atoms at rest. Velocities are for the γ ray of 77.3 keV. The splitting has the sign of eQVzz, for the ground level's tabulated quadrupole moment Q of +547 mb (Stone, IAEA, INDC(NDS)-0833, 2021).", "At Au the isomer shift comes out as +3.62 mm/s.", "By Löwdin's projections in the DFT code, Au's d orbitals hold 9.59 electrons, and dxy + dx²−y² − (dxz + dyz)/2 − dz² is −0.13, with z along the axis of Vzz. These counts move charge from anions to cations, so they compare only between sites with like neighbours, and to about 0.03 electron. A positive imbalance makes Vzz more positive, but uneven p orbitals, which aren't counted, often outweigh it.", "The isomer shift is against a source in Pt, from the density at the nucleus by a straight line that is fitted to the measured shifts of 12 sites. It misses those by nearly a fifth of their range, so the shift isn't given as a value."]}, "run_times": {"this_property": ["r²SCAN single point with electric field gradients (10 atoms, 1,728 k-points): 30 s on 4 vCPUs (Intel Xeon).", "r²SCAN single point with electric field gradients on a coarser k-mesh as a check (10 atoms, 882 k-points): 43 s on 4 vCPUs (Intel Xeon).", "r²SCAN single point (10 atoms, 432 k-points): 45 s on 4 vCPUs (Intel Xeon).", "Together these used 7.9 vCPU-minutes."]}}